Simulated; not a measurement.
{"material": "Al3Ta", "space_group": "I4/mmm (139)", "method": "Plane-wave PAW DFT in our DFT code, on a perfect, fully ordered crystal, which may really be disordered, or stable only at another pressure or temperature. The main method, r²SCAN, relaxed it at 0 K within its space group, and searched its primitive cell for a lower electronic or magnetic state. Its Fermi surface is in r²SCAN, PBEsol, LAK (the meta-GGA of Lebeda, Aschebrock and Kümmel), HSE06 and r²SCAN with spin–orbit coupling, all from that structure and any moments, with no further search. Spin–orbit coupling is left out unless it's named. The interpolated bands were cut into sheets at a row of energies, for a thermal mean at 295 K, and Chambers's formula was summed over the electrons' semiclassical orbits on them, without magnetic breakdown. Except in any section on phonons, the scattering isn't calculated. Every state is assumed to have either the same mean free path λ or the same relaxation time, whose size then cancels from the weak-field Hall coefficient. In HSE06 the sheets are the program's coarser ones, since the run with the usual ones failed. The Hall tensors for assumed scattering in HSE06, at 295 K, and any bands' parts of them, come instead from further runs, in which our own code summed the weak-field limit of Chambers's formula over the sheets' triangles, with no orbits. Those sheets were cut at the usual accuracy, though in HSE06 without the program's optional refinement.", "definitions": "The Hall tensor R is that of E = (R B) × J, and is negative for electrons. Its mean is a third of its trace. The Hall density is 1/|eR|, from that mean, and counts the carriers only for a single round pocket. ρλ is the resistivity times an equal path, and its mean is that of the mean conductivity. The Hall mobility is the size of the mean R over the mean resistivity, so in an anisotropic metal it mixes directions. It's left out where the anisotropy is extreme, or puts it above the mobility for every choice of axes. The ballistic conductance is per area of the named plane. x lies along a, y in the plane of a and b, and z at right angles to both.", "tests": "Our tests, as shares of a Hall tensor's largest component (or of 0.5e-10 m³/C, if that is more), for assumed scattering: in the main method, finer meshes and sheets moved about 4,000 metals' tensors at 0 K by a median 0.3%, about one in 100 by over 10%, and the worst by 56%. Our own sum over the triangles stands in for the orbits where the usual sheets failed, where ρλ differs over tenfold between directions, or where the tensors at 0 and 295 K lie very far apart. In PBEsol, VASP with BoltzTraP2 repeated 131 cells of up to 8 atoms within a median 2.5% for equal paths and 5% for equal times, though a tenth were over about 20% off, and the worst 73%. The finer settings moved the mean transverse magnetoresistance at 100 T nm by a median 0.3% of itself and up to 20%, where it's over 0.001%. HSE06's k-mesh is twice as coarse as the others', and neither it nor the phonons' meshes were tested.", "lab_check": "Our Hall coefficients missed their lab check, which was fixed beforehand for equal paths. In 15 nonmagnetic compounds at room temperature, two of them silicides and none an aluminide, the main method's differed from the measured ones by a median 59%, with one sign wrong, and 5 of 14 elements' signs were wrong too. For equal times the compounds' differed by 57%, with no sign wrong. With the phonons' own scattering they differed by 39%, with no sign wrong, in the 14 that gave a value. Most of the measurements are of films or were read off figures, and three doubtful ones were left out. Other studies of three of our worst misses, which we looked for only afterwards, differ from those used by up to tenfold and lie nearer to ours, so these figures may overstate our errors up to twofold.", "series": ["Crystals in I4/mmm with 1+2 Al and 1 X in the primitive cell: Hall coefficients", "Crystals in I4/mmm with 1 Ta and 1+2 X in the primitive cell: Hall coefficients"], "doubts": ["Some of these results are doubtful; see the notes after them."], "with_the_phonons'_scattering": {"method": "The linearised Boltzmann equation was solved at 295 K, at each functional's own 0 K lattice and without spin–orbit coupling, with harmonic phonons and their couplings from density-functional perturbation theory. It leaves out thermal expansion, anharmonicity, defects and all other scattering. The mean free path is ρλ over the resistivity, averaged over three axes.", "by_method": {"r²SCAN": {"Hall_coefficient_1e-10_m3_C": {"field along a": -43.1, "field along c": 85.2, "mean": -0.358}, "resistivity_uohm_cm": {"along a": 23.1, "along c": 25.1, "mean": 23.7}, "mean_free_path_nm": 25.3, "cell_lengths_A": [3.835, 3.835, 8.504]}, "PBEsol": {"Hall_coefficient_1e-10_m3_C": {"field along a": -36.6, "field along c": 74.7, "mean": 0.508}, "resistivity_uohm_cm": {"along a": 23.5, "along c": 23.1, "mean": 23.4}, "mean_free_path_nm": 23.5, "cell_lengths_A": [3.828, 3.828, 8.5]}, "RPBE": {"Hall_coefficient_1e-10_m3_C": {"field along a": -38.5, "field along c": 75.8, "mean": -0.408}, "resistivity_uohm_cm": {"along a": 26.5, "along c": 26.4, "mean": 26.5}, "mean_free_path_nm": 20.8, "cell_lengths_A": [3.883, 3.883, 8.614]}}, "the_resistivity's_lab_check": "This method missed its lab check. At room temperature the main method differed from the measured phonon-limited resistivities of 10 compounds by a factor of 1.6 on average (7 too low). Studies of one compound can differ by 70%. It differed from 16 less certain values, most of which include defects' resistance, by a factor of 1.9 on average (15 too low).", "notes_on_the_results": {"doubts": ["With the phonons' scattering, the methods disagree on the mean Hall coefficient's sign."]}}, "Hall_coefficient_at_295_K_for_assumed_scattering_1e-10_m3_C": {"r²SCAN": {"equal_mean_free_paths": {"field along a": -8.92, "field along c": 43.2, "mean": 8.46}, "equal_relaxation_times": {"field along a": -51.0, "field along c": 34.8, "mean": -22.4}}, "PBEsol": {"equal_mean_free_paths": {"field along a": -11.1, "field along c": 36.2, "mean": 4.69}, "equal_relaxation_times": {"field along a": -46.5, "field along c": 30.8, "mean": -20.7}}, "LAK": {"equal_mean_free_paths": {"field along a": -7.0, "field along c": 36.9, "mean": 7.62}, "equal_relaxation_times": {"field along a": -48.3, "field along c": 29.0, "mean": -22.5}}, "HSE06": {"equal_mean_free_paths": {"field along a": -8.38, "field along c": 57.1, "mean": 13.4}, "equal_relaxation_times": {"field along a": -55.8, "field along c": 47.8, "mean": -21.3}}, "r²SCAN with spin–orbit coupling": {"equal_mean_free_paths": {"field along a": -19.6, "field along c": 47.2, "mean": 2.71}, "equal_relaxation_times": {"field along a": -71.1, "field along c": 75.3, "mean": -22.3}}}, "its_mean_for_equal_paths": {"sign": "All 5 methods with a value have it positive, though they share that assumption.", "range_across_methods_1e-10_m3_C": 10.7, "as_percent_of_their_mean_size": 140.0, "equal_times_give_the_opposite_sign_in": ["r²SCAN", "PBEsol", "LAK", "HSE06", "r²SCAN with spin–orbit coupling"]}, "by_band_in_r²SCAN_for_equal_paths": {"about": "The bands near the Fermi level, upwards in energy, but for those with next to no part. Two that a screw axis sticks together on a face of the zone count as one.", "bands": [{"percent_of_the_conductivity": 53.8, "part_of_the_mean_Hall_coefficient_1e-10_m3_C": 33.7}, {"percent_of_the_conductivity": 46.2, "part_of_the_mean_Hall_coefficient_1e-10_m3_C": -25.2}]}, "magnetoresistance": {"about": "The rise of the resistivity in a field, in % and to no finer than 0.001, for equal paths. It depends only on the field times the path. A mean is over fields and currents along x, y and z. These values have no lab check.", "transverse_mean": {"r²SCAN": {"100 T nm": 2.8, "1000 T nm": 90.0}, "PBEsol": {"100 T nm": 2.7, "1000 T nm": 86.0}, "LAK": {"100 T nm": 2.9, "1000 T nm": 99.0}, "HSE06": {"100 T nm": 2.0, "1000 T nm": 70.0}, "r²SCAN with spin–orbit coupling": {"100 T nm": 2.6, "1000 T nm": 110.0}}, "longitudinal_mean": {"r²SCAN": {"100 T nm": 0.74, "1000 T nm": 8.5}, "PBEsol": {"100 T nm": 0.77, "1000 T nm": 9.1}, "LAK": {"100 T nm": 0.8, "1000 T nm": 9.6}, "HSE06": {"100 T nm": 0.45, "1000 T nm": 5.9}, "r²SCAN with spin–orbit coupling": {"100 T nm": 0.54, "1000 T nm": 8.3}}, "in_r²SCAN_at_100_T_nm": {"field along x": {"current along x": 0.7, "current along y": 2.1, "current along z": 4.5}, "field along y": {"current along x": 2.1, "current along y": 0.7, "current along z": 4.5}, "field along z": {"current along x": 1.8, "current along y": 1.8, "current along z": 0.81}}}, "Fermi_surface": {"r²SCAN": {"rho_lambda_1e-16_ohm_m2": {"along a": 65.5, "along c": 48.5, "mean": 58.7}, "mean_speed_1e5_m_s": 4.57, "ballistic_conductance_1e15_S_m2": {"(001)": 0.134, "(100)": 0.118, "(110)": 0.115, "(101)": 0.126, "(111)": 0.12}}, "PBEsol": {"rho_lambda_1e-16_ohm_m2": {"along a": 61.1, "along c": 43.8, "mean": 54.0}, "mean_speed_1e5_m_s": 4.46, "ballistic_conductance_1e15_S_m2": {"(001)": 0.147, "(100)": 0.127, "(110)": 0.123, "(101)": 0.136, "(111)": 0.13}}, "LAK": {"rho_lambda_1e-16_ohm_m2": {"along a": 60.5, "along c": 44.5, "mean": 54.1}, "mean_speed_1e5_m_s": 4.59, "ballistic_conductance_1e15_S_m2": {"(001)": 0.147, "(100)": 0.128, "(110)": 0.125, "(101)": 0.136, "(111)": 0.13}}, "HSE06": {"rho_lambda_1e-16_ohm_m2": {"along a": 73.3, "along c": 68.6, "mean": 71.7}, "mean_speed_1e5_m_s": 5.66, "ballistic_conductance_1e15_S_m2": {"(001)": 0.0974, "(100)": 0.102, "(110)": 0.0997, "(101)": 0.105, "(111)": 0.102}}, "r²SCAN with spin–orbit coupling": {"rho_lambda_1e-16_ohm_m2": {"along a": 78.1, "along c": 73.3, "mean": 76.4}, "mean_speed_1e5_m_s": 3.81, "ballistic_conductance_1e15_S_m2": {"(001)": 0.0915, "(100)": 0.096, "(110)": 0.0928, "(101)": 0.0991, "(111)": 0.0954}}}, "at_0_K": {"Hall_coefficient_1e-10_m3_C": {"r²SCAN": {"equal_mean_free_paths": {"field along a": 5.35, "field along c": 43.9, "mean": 18.2}, "equal_relaxation_times": {"field along a": -49.8, "field along c": 38.9, "mean": -20.2}}, "PBEsol": {"equal_mean_free_paths": {"field along a": 3.32, "field along c": 37.4, "mean": 14.7}, "equal_relaxation_times": {"field along a": -46.5, "field along c": 34.1, "mean": -19.6}}, "LAK": {"equal_mean_free_paths": {"field along a": 3.71, "field along c": 38.2, "mean": 15.2}, "equal_relaxation_times": {"field along a": -47.3, "field along c": 32.1, "mean": -20.8}}, "HSE06": {"equal_mean_free_paths": {"field along a": 6.13, "field along c": 59.4, "mean": 23.9}, "equal_relaxation_times": {"field along a": -59.1, "field along c": 48.5, "mean": -23.2}}, "r²SCAN with spin–orbit coupling": {"equal_mean_free_paths": {"field along a": -18.4, "field along c": 31.4, "mean": -1.8}, "equal_relaxation_times": {"field along a": -86.6, "field along c": 91.0, "mean": -27.4}}}, "largest_change_of_a_component_with_finer_meshes_and_sheets_in_r²SCAN": {"equal_mean_free_paths": {"1e-10_m3_C": 0.054, "percent_of_the_largest_component": 0.1}, "equal_relaxation_times": {"1e-10_m3_C": 0.04, "percent_of_the_largest_component": 0.1}}}, "copper_calculated_likewise": {"Hall_coefficient_at_295_K_1e-10_m3_C": {"with_the_phonons'_scattering": {"r²SCAN": -0.399, "PBEsol": -0.389, "RPBE": -0.477}, "equal_mean_free_paths": {"r²SCAN": -0.357, "PBEsol": -0.358, "LAK": -0.35, "HSE06": -0.375}, "equal_relaxation_times": {"r²SCAN": -0.452, "PBEsol": -0.453, "LAK": -0.444, "HSE06": -0.472}}, "transverse_magnetoresistance_at_100_T_nm_percent": {"r²SCAN": 0.027, "PBEsol": 0.027, "LAK": 0.027, "HSE06": 0.028}}, "structure_in_r²SCAN": {"conventional_cell": {"lengths_A": [3.8353, 3.8353, 8.5044], "angles_deg": [90.0, 90.0, 90.0]}, "primitive_vectors_A": [[-1.9176, 1.9176, 4.2522], [1.9176, -1.9176, 4.2522], [1.9176, 1.9176, -4.2522]], "fractional_sites": [["Ta", 0.0, 0.0, 0.0], ["Al", 0.5, 0.5, 0.0], ["Al", 0.25, 0.75, 0.5], ["Al", 0.75, 0.25, 0.5]]}, "notes_on_the_results": {"doubts": ["The mean Hall coefficient's sign depends on the scattering: r²SCAN's for equal paths is the opposite of that for equal times and the phonons' own scattering in r²SCAN and RPBE, and so may be wrong.", "In r²SCAN its bands' parts of the mean Hall coefficient for equal paths nearly cancel, so unequal scattering could change even its sign."]}, "run_times": ["r²SCAN relaxation of the crystal, with a search for lower electronic states, in our DFT code (4 atoms): 197 s on 16 vCPUs (AMD EPYC).", "r²SCAN Fermi sheets at 295 K, with their orbits in a magnetic field, in our DFT code (4 atoms): 156 s on 16 vCPUs (AMD EPYC).", "r²SCAN Fermi sheets at 0 K, with their orbits in a magnetic field, in our DFT code, 2 runs (4 atoms): 33 to 56 s each on 16 vCPUs (AMD EPYC, Intel Xeon).", "PBEsol Fermi sheets at 295 K, with their orbits in a magnetic field, in our DFT code (4 atoms): 92 s on 16 vCPUs (AMD EPYC).", "PBEsol Fermi sheets at 0 K, with their orbits in a magnetic field, in our DFT code (4 atoms): 28 s on 16 vCPUs (Intel Xeon).", "LAK Fermi sheets at 295 K, with their orbits in a magnetic field, in our DFT code (4 atoms): 178 s on 16 vCPUs (Intel Xeon).", "LAK Fermi sheets at 0 K, with their orbits in a magnetic field, in our DFT code (4 atoms): 26 s on 16 vCPUs (AMD EPYC).", "HSE06 Fermi sheets at 295 K, with their orbits in a magnetic field, in our DFT code, in which at least one calculation stopped for want of memory: 58 s on 16 vCPUs (AMD EPYC).", "HSE06 Fermi sheets at 295 K, with their orbits in a magnetic field, in our DFT code (4 atoms): 29 s on 16 vCPUs (Intel Xeon).", "HSE06 Fermi sheets at 0 K, with their orbits in a magnetic field, in our DFT code (4 atoms): 37 s on 16 vCPUs (Intel Xeon).", "r²SCAN with spin–orbit coupling Fermi sheets at 295 K, with their orbits in a magnetic field, in our DFT code (4 atoms): 45 s on 16 vCPUs (AMD EPYC).", "r²SCAN with spin–orbit coupling Fermi sheets at 0 K, with their orbits in a magnetic field, in our DFT code (4 atoms): 87 s on 16 vCPUs (Intel Xeon).", "r²SCAN phonons and their Hall coefficient, in our DFT code (4 atoms): 1,690 s on 32 vCPUs (Intel Xeon).", "PBEsol relaxation of the crystal, with a search for lower electronic states, in our DFT code (4 atoms): 110 s on 32 vCPUs (AMD EPYC).", "PBEsol phonons and their Hall coefficient, in our DFT code (4 atoms): 1,173 s on 32 vCPUs (Intel Xeon).", "RPBE relaxation of the crystal, with a search for lower electronic states, in our DFT code (4 atoms): 129 s on 32 vCPUs (AMD EPYC).", "RPBE phonons and their Hall coefficient, in our DFT code (4 atoms): 1,764 s on 32 vCPUs (AMD EPYC 9755).", "HSE06 Fermi sheets at 295 K, for the sum over their triangles, in our DFT code (4 atoms): 26 s on 16 vCPUs (AMD EPYC)."]}